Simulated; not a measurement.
{"formula": "SrLa3Al8", "space_group": "P3m1", "property": "relaxed structure and formation energy", "method": {"name": "r²SCAN", "program": "dft", "known_error": "On alloys and other crystals with few anions or none in our tests, it missed measured formation enthalpies by 0.05 eV per atom and volumes by 1.5% on average. Its competing phases and elements may have used any of our builds. Put on one zero, their energies agreed within 0.13 meV per atom in nine of ten, but about one magnetic run in fifty ended in another state."}, "notes": ["A learned potential took the relaxation's first steps, and DFT finished it. No distortion of lower symmetry was looked for, except any that an order of spins or orbitals brings, so the crystal may be unstable against one.", "The hull is built from a list of measured and predicted phases of these elements, in the same method. Most of those were relaxed by a learned potential and then loosely by DFT, which in a few left the potential's cell as it was.", "The states at the Fermi level are averaged over about 0.1 eV.", "A label such as La1 counts that element's sites, in the structure's order.", "The formation energy is relative to fcc Sr (ferromagnetic in r²SCAN, unlike the real metal; the moments lower that metal by about 8 meV per Sr atom), double hcp La and fcc Al."], "caution": "Some of these results are doubtful; see the notes after them.", "structure": {"cell": {"a": 5.781, "c": 9.423}, "sites": [["Sr", "1a", 0, 0, 0], ["La", "1a", 0, 0, 0.3642], ["La", "1b", "1/3", "2/3", 0.5055], ["La", "1b", "1/3", "2/3", 0.8642], ["Al", "1c", "2/3", "1/3", 0.4308], ["Al", "1c", "2/3", "1/3", 0.9332], ["Al", "3d", 0.4957, 0.5043, 0.1859], ["Al", "3d", 0.8365, 0.1635, 0.6798]], "relaxed_in": "r²SCAN", "before_relaxation": {"source": "a calculated one from the Alexandria database", "space_group": "P3m1", "cell": {"a": 5.793, "c": 9.422}, "sites": [["Sr", "1a", 0, 0, 0], ["La", "1a", 0, 0, 0.3642], ["La", "1b", "1/3", "2/3", 0.5053], ["La", "1b", "1/3", "2/3", 0.8663], ["Al", "1c", "2/3", "1/3", 0.431], ["Al", "1c", "2/3", "1/3", 0.9342], ["Al", "3d", 0.4948, 0.5052, 0.1862], ["Al", "3d", 0.8378, 0.1622, 0.68]]}}, "values": {"formation_energy_eV_per_atom": -0.448, "energy_above_hull_meV_per_atom": 33, "cohesive_energy_eV_per_atom": 3.97, "band_gap_eV": 0.0, "states_at_fermi_level_per_eV_per_atom": 0.57, "unenhanced_sommerfeld_coefficient_mJ_per_K2_per_mol_of_atoms": 1.35, "density_g_per_cm3": 4.39, "volume_Å3_per_atom": 22.73, "magnetic_order": "none", "dimensions_of_bonding": 3, "is_polar": true, "nearest_neighbours_Å": {"Al–Al": 2.82, "La–Al": 3.32, "Sr–Al": 3.38}, "neighbours": {"Sr": "12 Al (6 at 3.38, 3 at 3.40 and 3 at 3.43 Å) and 4 La (1 at 3.43 and 3 at 3.57 Å)", "La1": "12 Al (6 at 3.34 and 6 at 3.40 Å), 1 Sr at 3.43 Å and 3 La at 3.59 Å", "La2": "12 Al (6 at 3.32, 3 at 3.41 and 3 at 3.42 Å) and 4 La (1 at 3.38 and 3 at 3.59 Å)", "La3": "12 Al (6 at 3.37, 3 at 3.40 and 3 at 3.44 Å), 1 La at 3.38 Å and 3 Sr at 3.57 Å", "Al1": "6 Al (3 at 2.87 and 3 at 2.90 Å) and 6 La (3 at 3.40 and 3 at 3.41 Å) [icosahedron]", "Al2": "6 Al at 2.93 Å, 3 Sr at 3.40 Å and 3 La at 3.40 Å [icosahedron]", "Al3": "6 Al at 2.82 to 2.97 Å, 4 La (2 at 3.34, 1 at 3.42 and 1 at 3.44 Å) and 2 Sr at 3.38 Å [icosahedron]", "Al4": "6 Al at 2.84 to 2.94 Å, 5 La (2 at 3.32, 2 at 3.37 and 1 at 3.40 Å) and 1 Sr at 3.43 Å [icosahedron]"}, "lowest_mixture_of_other_formulas": [{"formula": "LaAl2", "space_group": "Fd-3m", "share_of_atoms": 0.75, "formation_energy_eV_per_atom": -0.541, "structure_is_from": "the Materials Project"}, {"formula": "SrAl2", "space_group": "Imma", "share_of_atoms": 0.25, "formation_energy_eV_per_atom": -0.3, "structure_is_from": "the Materials Project"}], "energy_above_that_mixture_meV_per_atom": 33}, "notes_on_the_results": {"notes": ["Another structure of this formula, one from Alexandria in space group R3m, lies 26 meV per atom below the crystal. That structure has a formation energy of −0.473 eV per atom and 22.6 Å³ per atom, and is listed with 12 atoms in its primitive cell. On its own mesh of k-points, that structure's gap is zero in r²SCAN.", "No lower state came from starting with parallel or opposed spins."]}, "run_times": {"relaxation_and_ground_state": ["The learned potential PET-MAD, first guess at the structure, which DFT may not use (12 atoms): 13 s on 4 vCPUs (AMD EPYC).", "r²SCAN single point, 7 runs (12 atoms): from 16 s (36 k-points, spin-polarised) to 39 s (144 k-points, spin-polarised, light settings) on 4 vCPUs (Intel Xeon), summing to 3.0 min.", "r²SCAN single point, 3 runs: from 7 s to 15 s (both of those: 24 atoms, 72 k-points, spin-polarised, light settings) on 16 vCPUs, summing to 35 s.", "r²SCAN relaxation (12 atoms, 196 k-points, 5 steps): 24 s on 16 vCPUs (Intel Xeon).", "r²SCAN single point with band energies (12 atoms, 240 k-points, bands at 117 k-points): 15 s on 16 vCPUs (Intel Xeon).", "Together these used 33 vCPU-minutes."]}}